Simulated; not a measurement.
{"formula": "Ti2F13", "space_group": "P-1", "property": "plasma frequency and Fermi velocity", "method": {"name": "r²SCAN+rVV10", "program": "The DFT code and BoltzTraP2 26.3.1", "known_error": "In our tests on 28 metals, its plasma frequencies missed the measured ones by 13% in the median and were mostly too high, most of all in the magnets Fe and FeSn, at 1.7 and 2.6 times the measured."}, "notes": ["BoltzTraP2 interpolated the bands from 1426 irreducible k-points. The sums over the Fermi surface are at 300 K, without spin–orbit coupling. The plasma frequency is Drude's, unscreened. All electrons are taken to have one mean free path λ, which isn't calculated. Correlations that make electrons heavier are left out.", "These are the figures of the magnetic order that is given, and can change much with that order.", "The remaining notes are on the crystal's structure and ground state.", "DFT overbinds the F₃⁻ ion. In our test of the free ion, F⁻ and F₂ bind by 1.03 eV in CCSD(T), but by 1.76 in r²SCAN and 1.24 in HSE06. So a crystal that holds it can seem more stable than it is, by about that difference for each ion. In our tests on three salts of Br₃⁻ and I₃⁻, which are measured from the solid halogens, r²SCAN and HSE06 differed by under 0.1 eV, against 0.6 to 0.7 for those of F₃⁻.", "r²SCAN+rVV10 can give a metal moments that are too large, or that the real one lacks, and can choose the wrong order."], "caution": "Some of these results are doubtful; see the notes after them.", "structure": {"cell": {"a": 4.959, "b": 6.098, "c": 7.604, "alpha": 67.86, "beta": 79.38, "gamma": 78.91}, "sites": [["Ti", "2i", 0.2046, 0.8227, 0.4076], ["F", "1a", 0, 0, 0], ["F", "2i", 0.0361, 0.1108, 0.1603], ["F", "2i", 0.0957, 0.6307, 0.3188], ["F", "2i", 0.1762, 0.1173, 0.4698], ["F", "2i", 0.3494, 0.6312, 0.6142], ["F", "2i", 0.3823, 0.5369, 0.052], ["F", "2i", 0.5055, 0.9093, 0.2431]], "relaxed_in": "r²SCAN+rVV10", "starting_structure": "a calculated one from the Alexandria database"}, "values": {"plasma_frequency_eV": 0.24, "rms_fermi_velocity_1e5_m_per_s": 0.25, "resistivity_times_mean_free_path_1e-16_ohm_m2": 232, "lowest_plasma_frequency_eV": 0.09, "highest_plasma_frequency_eV": 0.33, "resistivity_times_mean_free_path_along_best_axis_1e-16_ohm_m2": 133, "resistivity_times_mean_free_path_along_worst_axis_1e-16_ohm_m2": null, "spin_polarisation_of_current_percent": -100}, "ground_state": {"method": "r²SCAN+rVV10", "program": "dft", "energy_above_hull_meV_per_atom": 142, "magnetic_order": "ferromagnetic", "kind_of_order_is_decided_in_this_method": false}, "notes_on_the_results": {"notes": ["The plasma frequency is 0.33 eV at 17° from [1−1−1], 0.24 at 12° from [1−11] and 0.09 at 22° from [110], with a root mean square of 0.24.", "The resistivity times λ is 133 × 10⁻¹⁶ Ω m² at 9° from [1−1−1], 214 at 4° from [1−11] and 1300 at 21° from [110], with a harmonic mean of 232. A product of over 999 isn't given as a value, since it is only rough, and the k-mesh's noise can make it far too low.", "The mean plasma frequency is 0.00 eV for the majority spin and 0.24 eV for the minority spin, which add in squares. In these sums the two spins have 0.00 and 0.49 states per eV and atom. With one relaxation time, the current's spin polarisation is 100%, in favour of the minority spin.", "A plasma frequency under 0.2 eV may be mostly the k-mesh's noise.", "The remaining notes are on the crystal's structure and ground state.", "The magnetic order is undecided, since the lowest states are too close to rank with confidence.", "The crystal's carriers and moments are those of holes in its anions' p bands. A functional without exact exchange spreads such holes too far, and so can a hybrid on the same symmetric structure. A real crystal would probably trap them, on single anions or in bonds between two, and not be a magnetic metal."]}, "run_times": {"this_property": ["r²SCAN+rVV10 single point with band energies, 7 runs (15 atoms, 480 k-points, spin-polarised): from 46 s (bands at 476 k-points) to 54 s (bands at 194 k-points) on 16 vCPUs (AMD EPYC), summing to 5.8 min.", "BoltzTraP2, band interpolation and Boltzmann transport, 3 runs (15 atoms, 11 bands): from 4 s (522 irreducible k-points) to 7 s (1,426 irreducible k-points) on 4 vCPUs (AMD EPYC), summing to 16 s.", "Together these used 93 vCPU-minutes."]}}